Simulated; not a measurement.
{"formula": "ZrPd3", "space_group": "Pm-3m", "property": "orbital make-up of the electronic states", "method": {"name": "r²SCAN, with Löwdin's projections of the states", "program": "our DFT code", "known_error": "In our tests on 61 crystals, our DFT code and VASP agreed within 0.05 eV on a centre and 1 point on a share nine times in ten, but another choice of orbitals often changes a share by 10 to 60% of itself, and typically moves a centre by 0.1 eV, or by 0.3 for an early metal's d and 0.7 for a metal's p."}, "notes": ["Our DFT code projects the states on free atoms' orbitals, made orthogonal by Löwdin's method, and our own script averages over energy, so counts and shares are approximate.", "A shell's centre is the mean energy of the middle 80% of its filled states, over all its element's atoms, and its marks are the means around their 10% and 90% points. Its count includes its share of the bonds, so a formally empty shell has one too.", "Energies are from the Fermi level, and states are counted down to −12 eV, or −17 for Zr 4d. A shell may have gaps between its marks, so its centre is a mean and needn't be a level. Weight in a distant band can pull a mark far out, and the centre too.", "Densities of states are of both spins, and are converged to about 5%, except beside narrow peaks and in dips. Those at the Fermi level are averaged over about 0.1 eV, so beside a steep edge they take in its tail.", "The rest of the states lies in shells that aren't named, such as most elements' outer s, or in no orbital, as between the atoms. Most metals' empty p shells aren't projected on, so their neighbours' counts and shares take in part of that weight."], "structure": {"cell": {"a": 3.998}, "sites": [["Zr", "1a", 0, 0, 0], ["Pd", "3c", 0, 0.5, 0.5]], "relaxed_in": "r²SCAN", "starting_structure": "a calculated one from the Materials Project"}, "values": {"filled_shells": {"Zr 4d": {"electrons_per_atom": 2.8, "centre_eV": -4.16, "lower_mark_eV": -6.2, "upper_mark_eV": -1.5}, "Pd 4d": {"electrons_per_atom": 9.2, "centre_eV": -4.3, "lower_mark_eV": -6.0, "upper_mark_eV": -2.5}}, "states_at_the_fermi_level_per_eV_per_atom": 0.25, "mean_states_per_eV_per_atom_in_ranges_from_the_fermi_level": {"−1.5 to 0 eV": 0.089, "−0.3 to 0 eV": 0.089, "0 to 0.3 eV": 1.07, "0 to 1.5 eV": 1.2}, "shares_at_the_fermi_level_percent": {"Zr 4d": 63, "Pd 4d": 15, "the rest": 21}, "states_at_the_fermi_level_per_eV_per_atom_of_its_element": {"Zr 4d": 0.63, "Pd 4d": 0.05}}, "ground_state": {"method": "r²SCAN", "program": "our DFT code", "energy_above_hull_meV_per_atom": 27, "magnetic_order": "none"}, "notes_on_the_results": {"notes": ["Within 1.5 eV of the Fermi level the density of states, per eV and atom and averaged over about 0.1 eV, is highest (2.54) at +0.35 eV. It stays above half of that from +0.18 to +0.83 eV. Within 1.5 eV of the Fermi level it is lowest (0.037) at −0.30 eV.", "The remaining notes are on the crystal's structure and ground state.", "The crystal lies 27 meV per atom above another structure of this formula, a measured one (COD 1523504) in space group P6_3/mmc."]}, "run_times": {"this_property": ["Our DFT code, r²SCAN single point with density of states (4 atoms, 9×9×9 k-mesh, 17×17×17 k-mesh for the density of states): 14 s on 4 vCPUs (Intel Xeon)."]}}